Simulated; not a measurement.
{"formula": "BaSrMg10", "space_group": "Pmmm", "property": "optical response and colour of a metal", "method": {"name": "r²SCAN", "program": "dft", "known_error": "In our tests on 21 metals, its reflectance near 633 nm missed the measured one by 4 percentage points in the median, but by 19 to 28 in copper, TiN and AuAl₂, and in an earlier test by 38 in VN."}, "notes": ["The spectrum is that of independent particles, without local fields or spin–orbit coupling. The free electrons' damping isn't calculated, but taken as 0.1 eV. The transitions between bands are smeared by 0.1 eV, and their lifetimes, which would smooth peaks and dips, are left out.", "A reflectance is a flat surface's at normal incidence, and the colour is that of its mirror reflection in daylight. They and ε are means over polarisations. The film is free-standing and has that mean ε, and the sunlight is AM1.5G. The sphere is far smaller than the wavelength, and a value for a range is a mean over photon energy.", "The lowest plasmon is taken as the first energy at which ε₁ rises through zero with an ε₂ under 2, or under 5 if that zero is sharp. The strongest peak of energy loss can lie far higher. Over 8 eV ε₁ often grazes zero, so the plasmon can be many eV wide, and another zero could have counted. Its energy hasn't been tested against measurement."], "structure": {"cell": {"a": 5.029, "b": 6.264, "c": 10.884}, "sites": [["Ba", "1a", 0, 0, 0], ["Sr", "1g", 0, 0.5, 0.5], ["Mg", "1d", 0.5, 0, 0.5], ["Mg", "1f", 0.5, 0.5, 0], ["Mg", "2q", 0, 0, 0.3378], ["Mg", "2r", 0, 0.5, 0.1713], ["Mg", "4v", 0.5, 0.2512, 0.2529]], "relaxed_in": "r²SCAN", "starting_structure": "a calculated one from the Alexandria database"}, "values": {"unscreened_plasma_energy_of_free_electrons_eV": 4.41, "least_unscreened_plasma_energy_over_polarisations_eV": 4.03, "polarisation_of_plasmon_and_onset": "along a", "lowest_plasmon_eV": 9.59, "interband_onset_eV": null, "reflectance_percent": {"450 nm": 73, "550 nm": 75, "633 nm": 76, "650 nm": 76}, "permittivity_at_633_nm": {"ε1": -18, "ε2": 16}, "interband_ε2": {"0.5 eV": 48, "0.75 eV": 36, "1 eV": 35, "1.25 eV": 35, "1.5 eV": 33, "2 eV": 15, "3 eV": 5.6, "5 eV": 1.3}, "plasmonic_quality_−ε1/ε2_at_633_nm": 1.1, "colour_CIELAB": {"L*": 89, "a*": 1, "b*": 1, "C*": 1}, "sunlight_absorbed_by_an_opaque_piece_percent": 27, "daylight_through_a_10_nm_film_percent": 28, "width_of_hyperbolic_range_eV": 0.0, "absorption_of_a_small_sphere_in_water_um2_per_um3": {"400 to 700 nm": 16, "700 to 1350 nm": 3.8}, "mean_interband_ε2_from_800_to_2500_nm": 36}, "ground_state": {"method": "r²SCAN", "program": "dft", "energy_above_hull_meV_per_atom": 19, "magnetic_order": "none"}, "notes_on_the_results": {"notes": ["The free electrons' plasma energy is 4.41 eV (5.0 along a, 4.2 along b and 4.0 along c). The plasmon is given for light polarised along a, where the crystal conducts best. With the transitions between bands, the lowest plasmon lies at 9.59 eV, where that polarisation's ε₁ rises through zero and ε₂, with the free electrons' part, is 0.14.", "For light polarised along a, the ε₂ of the transitions between bands is already over 1 at 0.3 eV, the lowest energy that is looked at, so no onset is given. A clear window, in which it stays under 1 just above the plasmon, is looked for only where the plasmon lies under 5 eV.", "At 633 nm, depending on the polarisation, it reflects 80% along a, 73% along b and 74% along c, a contrast of 7 points.", "Between 0.5 and 5 eV, a small sphere of it in water absorbs with its most prominent peak at 4.96 eV, where its cross-section for each volume is 356 μm² per μm³ and ε is −3.1 + 1.3i. The sphere's plasmon needs ε₁ near −3.5 and a small ε₂."]}, "run_times": {"this_property": ["r²SCAN single point with independent-particle optics (12 atoms, 180 k-points, 90-point k-mesh for the optics, 165 bands, k·p interpolation between the k-points): 1.7 min on 4 vCPUs (AMD EPYC)."]}}